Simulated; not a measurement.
{"formula": "Ti2In2C", "space_group": "R-3m", "property": "Bader charges", "method": {"name": "r²SCAN, with Bader's analysis of the density", "program": "our DFT code", "known_error": "In our tests on over 100 crystals, our DFT code's and VASP's mean charges of an element differed by 0.01 e in the median, and by about 0.3 e at most, in perchlorates, where our DFT code's match a calculation with all the electrons."}, "notes": ["A Bader charge is not an oxidation state: in a salt it's usually smaller, and in an alloy it also counts how the atoms share the space.", "Our own script averages the atoms' charges, and gives any maximum of the density on a bond between two like atoms of a non-metal or metalloid to those atoms.", "Electrons between the atoms, as in an electride, count as an atom's unless the density has a maximum there."], "structure": {"cell": {"a": 3.176, "c": 29.318}, "sites": [["Ti", "6c", 0, 0, 0.2961], ["In", "6c", 0, 0, 0.4518], ["C", "3a", 0, 0, 0]], "relaxed_in": "r²SCAN", "starting_structure": "a calculated one from the Alexandria database"}, "values": {"mean_charges_e": {"Ti": 1.48, "In": -0.4, "C": -2.15}, "mean_basin_volumes_Å3": {"Ti": 10.3, "In": 25.4, "C": 14.1}}, "ground_state": {"method": "r²SCAN", "program": "our DFT code", "energy_above_hull_meV_per_atom": 34, "magnetic_order": "none"}, "run_times": {"this_property": ["Our DFT code, r²SCAN single point with Bader charges (5 atoms, 1,024 k-points): 11 s on 4 vCPUs (AMD EPYC)."]}}